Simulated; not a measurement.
{"formula": "KTi2Br8", "space_group": "P-1", "property": "refractive index and optical absorption", "method": {"name": "r²SCAN+U+rVV10 by independent particles, moved to HSE06's gap, without excitons, local fields, phonons or spin–orbit coupling", "program": "dft", "known_error": "We have no test on magnets, and in our tests on 54 other crystals with direct gaps over 1.2 eV, it missed the refractive index measured below the gap by 3% on average."}, "notes": ["HSE06 can hold up moments and open a false gap in a compound that is really a metal, as many with one d electron or a mixed valence are.", "The onsets share the error of HSE06's gap. In our tests on 44 magnetic insulators of 3d metals, HSE06 missed the measured gap, mostly an edge of absorption, by 0.7 eV on average, and was usually too wide.", "The remaining notes are on the crystal's structure and ground state.", "In our tests on five chlorides and bromides, the gap in r²SCAN with a U was up to 1.5 eV too narrow.", "r²SCAN+U+rVV10 can choose the wrong magnetic order, or give one to a crystal that really has none.", "A U can give moments to a compound with one d electron that really has none, as it does the metal SrVO₃, and VO₂, whose ions really pair.", "With a U, an order of the d orbitals can distort a crystal far more than it really does."], "caution": "Some of these results are doubtful; see the notes after them.", "values": {"refractive_index_at_long_wavelengths": 1.88, "electronic_permittivity": 3.55, "refractive_index_at_589_nm": 1.97, "refractive_index_at_589_nm_by_polarisation": {"at 32° from a": 1.96, "at 30° from c": 1.97, "at 42° from b": 1.98}, "birefringence_at_long_wavelengths": 0.034, "birefringence_at_589_nm": 0.026, "abbe_number": null, "onset_of_direct_absorption_at_1_per_μm_eV": 1.64, "onset_above_band_gap_eV": 0.2, "onset_of_direct_absorption_at_10_per_μm_eV": 3.87, "direct_absorption_at_589_nm_per_μm": 0.99, "efficiency_of_an_ideal_solar_cell_0.5_μm_thick_by_direct_absorption_percent": 11.3}, "structure": {"cell": {"a": 6.865, "b": 7.902, "c": 14.637, "alpha": 97.79, "beta": 91.83, "gamma": 103.54}, "sites": [["K", "2i", 0.0503, 0.3395, 0.3503], ["Ti", "2i", 0.1173, 0.7978, 0.0888], ["Ti", "2i", 0.2567, 0.2467, 0.6134], ["Br", "2i", 0.0893, 0.7547, 0.4374], ["Br", "2i", 0.2164, 0.5941, 0.17], ["Br", "2i", 0.2256, 0.0802, 0.1734], ["Br", "2i", 0.2286, 0.2805, 0.9392], ["Br", "2i", 0.266, 0.7937, 0.9482], ["Br", "2i", 0.3028, 0.0227, 0.705], ["Br", "2i", 0.3533, 0.5248, 0.7199], ["Br", "2i", 0.412, 0.2373, 0.4679]], "relaxed_in": "r²SCAN+U+rVV10 (U = 1.4 eV on Ti)", "starting_structure": "a calculated one from the Alexandria database"}, "ground_state": {"method": "r²SCAN+U+rVV10", "program": "dft", "energy_above_hull_meV_per_atom": 96, "magnetic_order": "antiferromagnetic", "kind_of_order_is_decided_in_this_method": false}, "notes_on_the_results": {"notes": ["Every transition is moved up by 0.74 eV, which makes the least direct gap 1.44 eV, as in HSE06. That is also its band gap.", "The transition across r²SCAN+U+rVV10's least direct gap is forbidden or nearly so: its Kane energy 2|p|²/m is under 0.01 eV. The first transition at that point whose mean Kane energy is 1 eV or more lies 2.82 eV higher.", "Some polarisation reaches 1 per μm at 1.51 eV, but from 2.32 to 2.84 eV none does, and only at 3.41 eV do they all. The first polarisation lies at 20° from c and the last at 12° from b, 85° apart. In between, the strongest absorption falls back to 0.00 per μm, at 2.68 eV.", "Up to 8 eV, the mean ε₂, smoothed by 0.1 eV, has peaks of 0.17 at 1.6 eV, 3.5 at 4.7 eV, 2.9 at 6.4 eV and 3.8 at 7.0 eV.", "Light of 589 nm lies above the direct gap, so the index there is the real part of a complex one, which we haven't tested and which can change fast with the wavelength. The mean index rises by 0.0581 from 656 to 486 nm, for an Abbe number of 16.6, which doesn't count, since the crystal absorbs at or near those wavelengths.", "Sunlight (AM1.5G) offers 31.2 mA/cm² above the band gap of 1.44 eV, of which a film 500 nm thick on a mirror, with no reflection at its front, absorbs 11.0. With only the radiative loss of a perfect absorber with that gap, a film's efficiency would be 11.3%. That is as uncertain as the absorption near the edge.", "The shift exceeds the gap that it corrects, so the strength of the absorption near the edge is uncertain. Where that absorption is strong, the index is uncertain too, even at long wavelengths. In a magnet one shift for all transitions is crude, and those within an ion's own shell, which colour many such crystals, are missing. Local fields would lower the index and the absorption most for light polarised perpendicular to its chains.", "A weaker band lies below the main absorption, and the onset at 1 per μm may be either's.", "The remaining notes are on the crystal's structure and ground state.", "The crystal's relaxation began in space group P-3m1 with 11 atoms in the primitive cell, and didn't keep that symmetry.", "Against the structure on which the magnetic orders were first compared, the lowest one's relaxation strains the crystal by up to 4.1% and shifts atoms by up to 1.52 Å.", "Relaxed from the crystal's structure, a start with parallel spins ends as low or lower, so the magnetic order is in doubt."]}, "run_times": {"this_property": ["HSE06 single point with band energies (44 atoms, 4 k-points, bands at 6 k-points, spin-polarised): 3.3 min on 32 vCPUs (Intel Xeon).", "r²SCAN+U+rVV10 single point with independent-particle optics (44 atoms, 96 k-points, 477 bands, k·p interpolation between the k-points, spin-polarised): 11 min on 32 vCPUs (Intel Xeon).", "r²SCAN+U+rVV10 single point with independent-particle optics (44 atoms, 96 k-points, 1 k-point for the optics, 112 empty bands, spin-polarised): 28 min on 32 vCPUs (Intel Xeon).", "Together these used 23 vCPU-hours."]}}